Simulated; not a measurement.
{"formula": "Mn4FeZnN2", "space_group": "P-6m2", "property": "magnetocrystalline anisotropy and orbital moments", "method": {"name": "r²SCAN with spin–orbit coupling, in the projected form, by second variation, summed by tetrahedra, without the spins' canting", "program": "dft", "known_error": "On 20 ferromagnetic metals in our tests, given their measured structures and orders, it had the measured easy direction for 16 and the anisotropy constant within a factor of two for 10, but another order can reverse its sign. r²SCAN has no unique form for spins that can tilt. On 60 random magnets with small cells, in the DFT code but with smearing, older PAW data and coarser k-meshes, the spin–orbit part in its multicollinear form, which we trust less, differed from the projected form's by a median of 21%, and had the other sign for 6."}, "notes": ["The anisotropy is for 0 K, and includes the dipolar energy. We haven't tested the orbital moments against measurements.", "The remaining notes are on the crystal's structure and ground state.", "r²SCAN can give a metal moments that are too large, or that the real one lacks, and can choose the wrong order.", "r²SCAN's large moments on Mn made several metals' volumes over 5% too large in our tests.", "r²SCAN puts the magnetic metals Cr, Fe and Co too low in energy beside many of their compounds, so this crystal's energy above the hull may be too high."], "caution": "Some of these results are doubtful; see the notes after them.", "structure": {"cell": {"a": 2.84, "c": 13.019}, "sites": [["Mn", "2g", 0, 0, 0.3356], ["Mn", "2h", "1/3", "2/3", 0.1567], ["Fe", "1a", 0, 0, 0], ["Zn", "1d", "1/3", "2/3", 0.5], ["N", "2i", "2/3", "1/3", 0.2457]], "relaxed_in": "r²SCAN", "starting_structure": "a calculated one from the Open Quantum Materials Database"}, "values": {"anisotropy_constant_MJ_per_m3": -0.43, "anisotropy_energy_meV_per_magnetic_atom": -0.048, "easy_plane_at_right_angles_to": "c", "direction_is_clear_of_the_k_point_error": true, "orbital_moments_μB": {"spins along c": {"Mn1": 0.005, "Mn2": 0.005, "Fe": 0.043}, "spins along a": {"Mn1": 0.0, "Mn2": 0.001, "Fe": 0.054}}}, "ground_state": {"method": "r²SCAN", "program": "dft", "energy_above_hull_meV_per_atom": 118, "magnetic_order": "antiferromagnetic"}, "notes_on_the_results": {"notes": ["In the calculated order, spins are opposed in 1/3 of the Fe–Mn2 pairs at 2.62 Å and in 2/3 of the Fe–Fe pairs at 2.84 Å. An element's sites are numbered as they come in the structure. The real crystal's pattern can be another.", "Spin–orbit coupling is added to the collinear state by second variation. In r²SCAN the spin moments within atomic spheres are Mn1 ±3.06, Mn2 ±2.81, Fe ±2.97, Zn ±0.05, N ±0.04 μB. The magnetic atoms are taken to be those of Mn1, Mn2 and Fe.", "The spins lie in the plane at right angles to c. Along c they cost 0.048 meV per magnetic atom more, so K = −0.43 MJ/m³, to within about 0.01 from the k-points and how they are summed. The order has less symmetry than the crystal, and this is for the domain whose spins are reversed by the shortest step along [110] and kept by that along a.", "In meV per magnetic atom, the energy along a less that along c is made of −0.0163 from spin–orbit coupling in second variation with smearing, +0.0005 from removing the smearing and −0.0324 from the dipolar fields between the atoms (without a sample's shape). Half the change in each element's spin–orbit energy is Mn +0.0366, Fe −0.0574, Zn +0.0059, N −0.0004. That splits what two elements cause together equally between them, and would add up to the first part if second order were exact.", "Orbital moments are means over a site's atoms, projected on orthogonalised (Löwdin) atomic orbitals, in second variation, and positive where parallel to the atom's spin.", "The elements' parts nearly cancel, so second variation may be far off a self-consistent result.", "The dipolar part is summed over the spin density of the run without spin–orbit coupling. It leaves out each atom's field on itself, taking an atom to be all the points that lie nearest to it. With touching spheres as the atoms, it would be −0.0319 meV per magnetic atom, in place of −0.0324.", "In its projected form, r²SCAN sees the spin density only along the direction that is being tested, so a tilt of the spins away from that direction has no exchange field. Symmetry lets the spins cant when they lie along some of these directions. The projected form leaves out the energy of that canting, which can exceed the whole anisotropy, and reverse its sign.", "The finest k-mesh has 2,352 points. The directions' energies are summed on it by tetrahedra, which have no smearing but converge more slowly with the k-mesh. The density, the spin and orbital moments and the elements' shares have a Gaussian smearing of 0.1 eV. The PAW data and the cutoff, of 561 eV, are the defaults of the DFT code.", "The remaining notes are on the crystal's structure and ground state.", "In its magnetic order, a distortion shifts atoms by up to 0.06 Å, which is averaged out in the structure that is given."]}, "run_times": {"this_property": ["r²SCAN single point (16 atoms, 294 k-points, spin-polarised): 32 s on 8 vCPUs (Intel Xeon).", "NumPy and SciPy, dipolar sum over the spin density: 4 s on 8 vCPUs (Intel Xeon).", "r²SCAN single point with force-theorem magnetic anisotropy, continued from the converged state (16 atoms, 294 k-points, 2,352-point k-mesh for the non-self-consistent bands, spin-polarised): 7.8 min on 8 vCPUs (Intel Xeon).", "Together these used 67 vCPU-minutes."]}}